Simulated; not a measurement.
{"formula": "BaV8O21", "space_group": "P-1", "property": "point defect", "of": {"defect": "C on O's site", "site": ["O", "2i", 0.321, 0.6861, 0.7428]}, "method": {"name": "r²SCAN supercell at one k-point, searched from several starting structures in PBEsol, relaxed in VASP, given its energies by single points in our DFT code, corrected for its size, and set against HSE06's band edges", "program": "VASP 6.6.1 for the supercells' structures, with our DFT code for their energies, our DFT code for the band edges and the permittivity, and pydefect 0.10.1 for the correction", "known_error": "Twenty-four acceptors' levels were 0.26 eV from measured ones on average, and mostly too deep; formation energies were 0.5 eV off for Schottky and Frenkel pairs, nearly all in halides, and a like calculation of neutral oxygen vacancies was 0.8 eV off. All those tests but the oxygen vacancies' had VASP's energies for the supercells, and not our DFT code's. The cells weren't relaxed again in our DFT code, which would usually change the energies only slightly."}, "notes": ["Charges from +4 to −2 were calculated, in a supercell of 120 atoms whose images lie 9.2 Å apart. There, at one mean-value k-point, away from Γ, VASP relaxed 22 defect structures with PBEsol, and then, with r²SCAN, the best at each charge that the defect held. A relaxation stops, often at its first step in the second functional, once it is predicted to gain under 4 meV more in the first or 8 meV in the second, and that gain is counted. One that runs out of steps may have up to 50 meV left. The size correction (after Kumagai and Oba) uses a static permittivity of 13 to 31 by axis. Of three sites it is on the one that is lowest at a charge of −2, by 3.63 and 4.28 eV in PBEsol. Its other charges were started only there, and on another site its levels may differ. Of the 22 sites that O has, only three were calculated.", "But for a few atoms, the crystal's cell is nearly 2 copies of a smaller one. The smaller cell's bands and phonon branches are folded into this one's zone, so a gap may be direct, or a state or mode lie at Γ, only by that folding.", "No charge more positive than +4 was calculated, though it may reach one, so a level may be missing, and the formation energy too high. Only the nearest neighbours are listed, so longer bonds may be left out. In such a compound of V, HSE06's gap may be too wide as well as too narrow, and the levels' depths err with it. The edges' error also passes into the formation energies of charged states, and of those with a shallow or localised carrier.", "The remaining notes are on the crystal's structure and ground state.", "The gap in r²SCAN is typically 20 to 30% too narrow, by our tests."], "caution": "Some of these results are doubtful; see the notes after them.", "values": {"host_band_gap_eV": 2.41, "stable_charges": [4, 3], "further_charges_may_be_stable": true, "transition_levels": [{"charges": "+4/+3", "above_valence_band_eV": null, "below_conduction_band_eV": null}], "formation_energy_with_fermi_level_at_valence_band_top_eV": {"+4": -3.48, "+3": null}, "formation_energy_with_fermi_level_in_mid_gap_eV": null, "growth_for_these_energies": {"favours_the_defect": "most", "chemical_potentials_from_elements_at_0_K_eV": {"C": -1.73, "O": -1.18}, "in_equilibrium_with": ["the phases into which the crystal would decompose, in its place", "solid BaV₂O₆ from the Materials Project", "solid V₂O₅ from our own calculations", "solid CO₂ from the Materials Project", "solid BaV₃O₈ from the Materials Project"]}}, "structure": {"cell": {"a": 7.108, "b": 7.745, "c": 14.863, "alpha": 89.04, "beta": 89.86, "gamma": 76.87}, "sites": [["Ba", "2i", 0.2364, 0.053, 0.689], ["V", "2i", 0.0445, 0.8197, 0.9249], ["V", "2i", 0.083, 0.6637, 0.5214], ["V", "2i", 0.0712, 0.6195, 0.7293], ["V", "2i", 0.1568, 0.3772, 0.9275], ["V", "2i", 0.3426, 0.625, 0.0725], ["V", "2i", 0.4306, 0.3813, 0.269], ["V", "2i", 0.4117, 0.3397, 0.4762], ["V", "2i", 0.4553, 0.1803, 0.0753], ["O", "1a", 0, 0, 0], ["O", "1d", 0.5, 0, 0], ["O", "2i", 0.0249, 0.9098, 0.8264], ["O", "2i", 0.0319, 0.8154, 0.4455], ["O", "2i", 0.0639, 0.7698, 0.6242], ["O", "2i", 0.0959, 0.6111, 0.0335], ["O", "2i", 0.1071, 0.5716, 0.8587], ["O", "2i", 0.1423, 0.4236, 0.4667], ["O", "2i", 0.1325, 0.4251, 0.6878], ["O", "2i", 0.1727, 0.3335, 0.2611], ["O", "2i", 0.1913, 0.2344, 0.0492], ["O", "2i", 0.1931, 0.2236, 0.8555], ["O", "2i", 0.303, 0.7777, 0.1427], ["O", "2i", 0.3086, 0.765, 0.9514], ["O", "2i", 0.321, 0.6861, 0.7428], ["O", "2i", 0.3526, 0.5862, 0.523], ["O", "2i", 0.3907, 0.5706, 0.3123], ["O", "2i", 0.3927, 0.4274, 0.1408], ["O", "2i", 0.4026, 0.3872, 0.9652], ["O", "2i", 0.4324, 0.191, 0.5536], ["O", "2i", 0.4489, 0.2289, 0.3752], ["O", "2i", 0.4837, 0.0892, 0.1734]], "relaxed_in": "r²SCAN", "starting_structure": "a calculated one from the Materials Project"}, "ground_state": {"method": "r²SCAN", "program": "our DFT code", "energy_above_hull_meV_per_atom": 9, "magnetic_order": "none"}, "notes_on_the_results": {"notes": ["Aligned by the mean electrostatic potential, HSE06's valence-band top lies 0.59 eV below r²SCAN's, and its conduction-band bottom 0.46 eV above r²SCAN's, whose gap is 1.37 eV with the supercell's settings. Unless it is said below, a deep level stays put while those edges move, so its depth changes by that edge's shift.", "The formation energies and levels are from single points in our DFT code with r²SCAN, at the same k-point, on the structures that VASP relaxed: the perfect cell's and the defect's at charges of +4 and +2. The elements' energies are our DFT code's too, as the chemical potentials are. The structures, the spins, the orbitals that decide which states count and the band masses are VASP's. So are r²SCAN's own gap and band edges above.", "The level (+4/+3) isn't settled: at a charge of +3, no state was found that holds its electron, but with a calculated band mass of 1.5 free-electron masses that would be bound too tightly for a hydrogen-like model. It isn't known whether the defect can turn negative.", "At a charge of +4, it has 2 O at 1.30 Å, where O had 2 V at 1.73 to 1.97 Å (of which 2 V are now 2.13 to 2.92 Å away), and lies 1.2 Å off the site, and one O atom has moved 1.2 Å towards the defect's site.", "These energies put the crystal 9 meV per atom above its competing phases of other formulas, which is within the functional's error, so it is taken as level with them, which narrows the chemical potentials' range or fixes them.", "These further numbers aren't settled. With a calculated band mass of 1.5 free-electron masses, a hydrogen-like model would bind the electron at a charge of +3 by roughly 0.74 eV, though it doesn't hold for so tight an orbit.", "Whether a charge more negative than +3 is stable isn't known, since that turns on an energy that this method can't give.", "These numbers aren't settled, and are only for information. With the Fermi level at the valence-band top, the formation energy came out at −1.32 eV or less at a charge of +3, 0.85 eV or less at +2, 3.07 eV or less at +1 and 5.44 eV or less at 0. A bound isn't a run's energy, but that of the next charge with a weakly bound carrier added. In mid-gap the formation energy came out at 1.35 eV.", "O₂ is taken as no richer than at 1000 K and 1 bar, and all else is at 0 K. With the Fermi level less than 0.87 eV above the valence-band top its energy is below zero, so it would form until it had pushed the Fermi level back."]}, "run_times": {"this_property": ["Our DFT code, r²SCAN single point (60 atoms, 18 k-points): 47 s on 4 vCPUs (Intel Xeon 6975P-C).", "Our DFT code, HSE06 single point (60 atoms, 12 k-points): 5.7 min on 32 vCPUs (Intel Xeon).", "Our DFT code, r²SCAN single point with band energies (60 atoms, 24 k-points, bands at 4 k-points): 18 s on 16 vCPUs (AMD EPYC).", "Our DFT code, r²SCAN DFPT Γ-point phonons, permittivity and Born charges with their ground state (60 atoms, 32 k-points, further k-points of its own for the field's response): 32 min on 16 vCPUs (AMD EPYC).", "pydefect, finite-size charge corrections, 21 runs: 2 to 5 s each on 4 vCPUs, summing to 58 s.", "Our DFT code, r²SCAN single point, 3 runs (120 atoms, 1 k-point): from 84 s to 3.0 min (charged cell) on 4 vCPUs (Intel Xeon), summing to 6.4 min.", "Its runs, timed or not, include those on the perfect crystal, and any on an element, but not those behind its hull of competing phases."]}}